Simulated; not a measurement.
{"property": "hyperfine couplings of a paramagnetic defect, as ESR and ENDOR would see them", "host": "β-Si₃N₄", "formula": "Si3N4", "defect": "Pd on a site of Si", "symbol": "Pd_Si", "charge": 0, "spin_S": "1", "method": "Every coupling is calculated by DFT, and not measured, in the plane-wave PAW program VASP 6.6.1 (a patched build), with the tensors as in Szász, Hornos, Marsman and Gali (Phys. Rev. B 88, 075202). Each is under its method's name: the screened hybrid HSE06; DD-PBE0, an unscreened hybrid with a share of 1/ε∞ = 0.248 of exact exchange (with ε∞ from r²SCAN in our DFT code); the meta-GGA r²SCAN; or the GGA PBEsol. With less exact exchange a trapped carrier tends to spread further. The cell has 168 sites, on r²SCAN's lattice from our DFT code, with the Γ point alone, a cutoff of 400 eV and the PAW files N, Pd_sv_GW and Si_GW. The starting structure and the spin came from an earlier search over sites, shapes and spins, in r²SCAN and HSE06 in our DFT code. HSE06 relaxed it at that spin, aiming at forces under 0.05 eV/Å. Each method was then made self-consistent at that one structure and spin, from HSE06's orbitals. The contact term includes VASP's perturbative term for the core's polarisation at N and Pd, which VASP finds with a GGA's potential in every method. It leaves out the frozen core's polarisation at Si. No quadrupole coupling is given for Pd, as the field gradient there depends too much on the PAW file or on spin–orbit coupling. No zero-field splitting is given, since this method can't give one for spins on heavier atoms or on separate anions. The calculation is scalar-relativistic, with no spin–orbit coupling, and so has no g shift and no orbital term. It has no vibrations either. Nuclear spins, moments and abundances are from EasySpin's table, after Stone (IAEA INDC(NDS)-0658 and 0650).", "lab_check": "For transition-metal guests' own nuclei, the method missed its check against 28 measured couplings: HSE06's median error in a coupling's size was 39%, with 8 within 30%. DD-PBE0's was 39%, r²SCAN's 51% and PBEsol's 48%. Even the 16 d³ and d⁵ ions of V to Fe, which have little orbital moment, were all too small in size in HSE06, by 30 to 57%. The 5 d⁷ and d⁸ ions of Co, Ni and Cu, whose orbital term is left out, were all too large, by 15 to 216%. For nuclei other than transition-metal guests' own, the method passed its check against 73 measured couplings of 45 centres: HSE06's median error in a coupling's size was 7%, with 65 within 30%. DD-PBE0's was 7%, r²SCAN's 10% and PBEsol's 19%. HSE06's median error in 16 measured quadrupole couplings' sizes was 8%, and 58 of 71 centres had the point group of their source's model. Signs weren't checked, and many of the measured values were read from abstracts or from others' tables. Another 8 measured centres have no finished calculation.", "known_error": "In tests in HSE06 on a few centres, the largest coupling of the atom with the most spin changed by up to 7% in a cell twice as large (5 centres, in SiC, AlN, Si₃N₄ and HfO₂), by up to 3% with a higher cutoff and finer grids (9 centres), and by under 1% when relaxed further (10). In the first two of those tests, weaker couplings changed by up to 11% and 6%. All of those were at the Γ point. For five more centres in smaller cells of InGaZnO₄, In₂O₃ and ZnO, three of them at a mean-value point, the higher cutoff and finer grids changed none by over 4%. In narrower gaps the spin reaches further, and the errors are larger: for Se⁺ in Si, in PBEsol, 512 sites on a mesh changed the nearest Si's coupling by about 20%, and a weaker one by over a factor of two. Each PAW file was tested on a few small radicals or free ions, against all-electron X2C in PySCF in the same functional, with the coupling's operator by our own code. Each isotope below has VASP's error in a for the worst test with s-like spin, and for the worst with pure p or d spin, whose a comes from polarisation alone, where there was such a test. Those errors are percentages of the all-electron HSE06 value, and a positive one lies on the side away from zero. With p or d spin, much of r²SCAN's and PBEsol's difference from HSE06 in a is this error in the core's treatment, so b and the atoms' spins compare the functionals more fairly. The field gradients weren't tested in that way. Quadrupole couplings of B, Zn, Ga, Ge and In may be somewhat off. Searching 47 defects again, with three times the random moves, found a state that was over 0.1 eV lower at 5 of their 154 stable charges (3%), all in oxides.", "definitions": "Couplings are for H = S·A·I, with the state's whole spin S, and include the sign of the isotope's magnetic moment. The isotropic part a is the contact term. The axial part b is half of the dipolar principal value of largest size, so an axial tensor has a + 2b along its axis and a − b across it. At g = 2, 28.0 MHz splits a line by 1 mT. Vzz is the electric field gradient's principal value of largest size, and η is |Vxx − Vyy|/|Vzz|. In the methods other than HSE06, b and Vzz are from the principal values whose axes lie nearest to HSE06's. An atom's spin is the net spin, in electrons, of all the space that is nearer to it than to any other atom, so a vacancy's is shared among its neighbours. The parts by angular momentum are those within its PAW sphere, which misses much of a diffuse orbital and can take in some of a neighbour's. Places are in Å from the defect's middle. They and the axes are in the Cartesian frame of the primitive cell below. A small v is a vacancy.", "notes": ["Another state, with S = 0, was relaxed too, and in HSE06 lies 0.09 eV above this one, which is too close to tell which is the ground state.", "Spin lies in the d shell of Pd. Except in high-spin d⁵ and octahedral d³, the missing orbital term can change its couplings by up to a factor of three, or even their sign."], "structure_in_HSE06": {"in_words": "One Pd lies on a 4-fold site of Si, with 4 N at 1.88 to 2.05 Å.", "atoms_as_element_x_y_z_spin": ["Pd 0.00 0.00 0.00 0.83", "N 1.35 -1.28 0.24 0.31", "N -0.47 1.05 -1.57 0.18", "N -1.59 -1.17 0.08 0.13", "N -0.27 1.02 1.75 0.31"]}, "spin_on_all_atoms_by_element": {"HSE06": {"N": 1.1, "Pd": 0.83, "Si": 0.07}, "DD-PBE0": {"N": 1.1, "Pd": 0.83, "Si": 0.07}, "r²SCAN": {"N": 1.11, "Pd": 0.82, "Si": 0.07}, "PBEsol": {"N": 1.14, "Pd": 0.76, "Si": 0.1}}, "isotopes": {"¹⁰⁵Pd": {"I": "5/2", "γ/2π_MHz/T": -1.959, "Q_barn": 0.66, "natural_abundance_percent": 22.33, "tests_on_radicals": {"with pure d spin": {"all_electron_a_in_HSE06_MHz": 134, "VASP's_error_percent": {"HSE06": 2, "r²SCAN": 11, "PBEsol": 0}}}}, "¹⁴N": {"I": "1", "γ/2π_MHz/T": 3.078, "Q_barn": 0.02044, "natural_abundance_percent": 99.632, "tests_on_radicals": {"with s-like spin": {"all_electron_a_in_HSE06_MHz": 127, "VASP's_error_percent": {"HSE06": 2, "r²SCAN": 13, "PBEsol": 5}}, "with pure p spin": {"all_electron_a_in_HSE06_MHz": 26.2, "VASP's_error_percent": {"HSE06": 6, "r²SCAN": 67, "PBEsol": 22}}, "VASP's_error_in_b_in_HSE06_percent": 3}}, "²⁹Si": {"I": "1/2", "γ/2π_MHz/T": -8.465, "natural_abundance_percent": 4.6832, "tests_on_radicals": {"with s-like spin": {"all_electron_a_in_HSE06_MHz": -416, "VASP's_error_percent": {"HSE06": 1, "r²SCAN": -5, "PBEsol": 2}}, "with pure p spin": {"all_electron_a_in_HSE06_MHz": -145, "VASP's_error_percent": {"HSE06": 3, "r²SCAN": -15, "PBEsol": 8}}, "VASP's_error_in_b_in_HSE06_percent": -1}}}, "about_the_shells": "No symmetry was imposed on the runs. The approximate point group has those of the crystal's operations that keep the nearby atoms within 0.07 Å (0.2 Å in a flexible network, if its bonds match), and the main spins and their couplings within 15%, in HSE06 or on a mesh if one was run. Spins and tensors are averaged over it, since the supercell and its k-point often have less symmetry than the defect. Where they split like nuclei by more than that, the group found is too low. A shell is the nuclei of one element that lie about as far from the defect's middle and whose principal values match within about 5% of the largest, by symmetry or by chance. Its values are their mean, and its place, neighbours and axis are those of one of them. Only the defect's own atoms, those with the most spin and the most strongly coupled are given, and none that lies nearly as close to the defect's image in the next cell. The values are for one frozen structure, whose spin can be gathered on fewer atoms than ESR finds. A real centre that hops or tunnels between like distortions shows their average, and one on another of the host's sites may differ.", "approximate_point_group": "C1", "shells": [{"nucleus": "¹⁰⁵Pd", "count": 1, "role": "the defect's own and the one with the most spin in HSE06", "place_Å": "0.00 0.00 0.00", "neighbours": "4 N at 1.88 to 2.05 Å", "spin_on_each_atom": {"HSE06": 0.828, "DD-PBE0": 0.829, "r²SCAN": 0.817, "PBEsol": 0.759}, "spin_in_its_sphere_in_HSE06": {"s": -0.004, "p": 0.043, "d": 0.731, "f": 0.002}, "isotropic_a_MHz": {"HSE06": 62.8, "DD-PBE0": 64.3, "r²SCAN": 57.8, "PBEsol": 30.8}, "core's_part_of_a_in_HSE06_MHz": 15.1, "axial_b_MHz": {"HSE06": 15.7, "DD-PBE0": 15.7, "r²SCAN": 13.2, "PBEsol": 13.0}, "principal_values_in_HSE06_MHz": [94.1, 61.2, 33.1]}, {"nucleus": "¹⁴N", "count": 1, "place_Å": "-0.27 1.02 1.75", "from_the_nearest_atom_with_the_most_spin_Å": 2.05, "neighbours": "2 Si at 1.68 to 1.69 Å and 1 Pd at 2.05 Å", "spin_on_each_atom": {"HSE06": 0.309, "DD-PBE0": 0.309, "r²SCAN": 0.298, "PBEsol": 0.279}, "spin_in_its_sphere_in_HSE06": {"s": 0.018, "p": 0.206}, "isotropic_a_MHz": {"HSE06": 21.7, "DD-PBE0": 21.6, "r²SCAN": 23.4, "PBEsol": 16.5}, "core's_part_of_a_in_HSE06_MHz": -7.5, "axial_b_MHz": {"HSE06": 6.8, "DD-PBE0": 6.81, "r²SCAN": 6.46, "PBEsol": 5.6}, "principal_values_in_HSE06_MHz": [35.3, 16.0, 13.7], "axis_of_b_in_HSE06": "-0.06 0.52 0.85", "quadrupole_coupling_eQVzz/h_MHz": {"HSE06": -2.56, "DD-PBE0": -2.56, "r²SCAN": -2.33, "PBEsol": -2.12}, "η_in_HSE06": 0.84}, {"nucleus": "¹⁴N", "count": 1, "place_Å": "1.35 -1.28 0.24", "from_the_nearest_atom_with_the_most_spin_Å": 1.88, "neighbours": "2 Si at 1.71 to 1.72 Å and 1 Pd at 1.88 Å", "spin_on_each_atom": {"HSE06": 0.312, "DD-PBE0": 0.312, "r²SCAN": 0.295, "PBEsol": 0.298}, "spin_in_its_sphere_in_HSE06": {"s": 0.009, "p": 0.211}, "isotropic_a_MHz": {"HSE06": 8.15, "DD-PBE0": 8.05, "r²SCAN": 10.8, "PBEsol": 5.62}, "core's_part_of_a_in_HSE06_MHz": -8.21, "axial_b_MHz": {"HSE06": 6.44, "DD-PBE0": 6.45, "r²SCAN": 6.17, "PBEsol": 5.49}, "principal_values_in_HSE06_MHz": [21.0, 3.9, -0.49], "axis_of_b_in_HSE06": "0.38 -0.38 0.84", "quadrupole_coupling_eQVzz/h_MHz": {"HSE06": 2.51, "DD-PBE0": 2.51, "r²SCAN": 2.38, "PBEsol": 2.07}, "η_in_HSE06": 0.46}, {"nucleus": "¹⁴N", "count": 1, "place_Å": "-0.47 1.05 -1.57", "from_the_nearest_atom_with_the_most_spin_Å": 1.95, "neighbours": "2 Si at 1.69 Å and 1 Pd at 1.95 Å", "spin_on_each_atom": {"HSE06": 0.184, "DD-PBE0": 0.184, "r²SCAN": 0.178, "PBEsol": 0.168}, "spin_in_its_sphere_in_HSE06": {"s": 0.006, "p": 0.122}, "isotropic_a_MHz": {"HSE06": 5.94, "DD-PBE0": 5.91, "r²SCAN": 7.35, "PBEsol": 3.6}, "core's_part_of_a_in_HSE06_MHz": -4.7, "axial_b_MHz": {"HSE06": 5.14, "DD-PBE0": 5.13, "r²SCAN": 5.08, "PBEsol": 4.24}, "principal_values_in_HSE06_MHz": [16.2, 1.88, -0.28], "axis_of_b_in_HSE06": "0.49 -0.50 0.71", "quadrupole_coupling_eQVzz/h_MHz": {"HSE06": -2.15, "DD-PBE0": -2.15, "r²SCAN": -1.94, "PBEsol": -1.8}, "η_in_HSE06": 0.97}, {"nucleus": "¹⁴N", "count": 1, "place_Å": "-1.59 -1.17 0.08", "from_the_nearest_atom_with_the_most_spin_Å": 1.98, "neighbours": "2 Si at 1.72 to 1.73 Å and 1 Pd at 1.98 Å", "spin_on_each_atom": {"HSE06": 0.134, "DD-PBE0": 0.134, "r²SCAN": 0.146, "PBEsol": 0.16}, "spin_in_its_sphere_in_HSE06": {"s": 0.006, "p": 0.09}, "isotropic_a_MHz": {"HSE06": 7.19, "DD-PBE0": 7.14, "r²SCAN": 9.38, "PBEsol": 6.23}, "core's_part_of_a_in_HSE06_MHz": -3.44, "axial_b_MHz": {"HSE06": 3.32, "DD-PBE0": 3.32, "r²SCAN": 3.44, "PBEsol": 3.4}, "principal_values_in_HSE06_MHz": [13.8, 4.51, 3.23], "axis_of_b_in_HSE06": "0.08 1.00 0.04", "quadrupole_coupling_eQVzz/h_MHz": {"HSE06": 3.36, "DD-PBE0": 3.36, "r²SCAN": 3.13, "PBEsol": 2.94}, "η_in_HSE06": 0.98}, {"nucleus": "²⁹Si", "count": 1, "place_Å": "2.85 -0.44 0.13", "from_the_nearest_atom_with_the_most_spin_Å": 2.89, "neighbours": "4 N at 1.71 to 1.75 Å", "spin_on_each_atom": {"HSE06": 0.003, "DD-PBE0": 0.003, "r²SCAN": 0.003, "PBEsol": 0.006}, "spin_in_its_sphere_in_HSE06": {"s": -0.001, "p": -0.002, "d": 0.003}, "isotropic_a_MHz": {"HSE06": 6.51, "DD-PBE0": 6.52, "r²SCAN": 6.39, "PBEsol": 4.74}, "axial_b_MHz": {"HSE06": -0.45, "DD-PBE0": -0.45, "r²SCAN": -0.48, "PBEsol": -0.46}, "principal_values_in_HSE06_MHz": [7.0, 6.92, 5.62], "axis_of_b_in_HSE06": "0.95 -0.31 0.05"}, {"nucleus": "²⁹Si", "count": 1, "place_Å": "-0.47 2.73 -1.38", "from_the_nearest_atom_with_the_most_spin_Å": 3.1, "neighbours": "4 N at 1.69 to 1.74 Å", "spin_on_each_atom": {"HSE06": 0.007, "DD-PBE0": 0.007, "r²SCAN": 0.007, "PBEsol": 0.009}, "spin_in_its_sphere_in_HSE06": {"s": 0.001, "p": 0.001, "d": 0.004}, "isotropic_a_MHz": {"HSE06": -3.13, "DD-PBE0": -3.21, "r²SCAN": -3.27, "PBEsol": -4.8}, "axial_b_MHz": {"HSE06": -0.78, "DD-PBE0": -0.79, "r²SCAN": -0.73, "PBEsol": -0.72}, "principal_values_in_HSE06_MHz": [-4.7, -2.59, -2.11], "axis_of_b_in_HSE06": "0.13 0.99 0.08"}, {"nucleus": "²⁹Si", "count": 1, "place_Å": "-0.23 -0.04 3.06", "from_the_nearest_atom_with_the_most_spin_Å": 3.07, "neighbours": "4 N at 1.68 to 1.74 Å", "spin_on_each_atom": {"HSE06": 0.011, "DD-PBE0": 0.011, "r²SCAN": 0.011, "PBEsol": 0.015}, "spin_in_its_sphere_in_HSE06": {"s": -0.001, "d": 0.007}, "isotropic_a_MHz": {"HSE06": 2.62, "DD-PBE0": 2.57, "r²SCAN": 2.48, "PBEsol": -0.05}, "axial_b_MHz": {"HSE06": -0.54, "DD-PBE0": -0.54, "r²SCAN": -0.53, "PBEsol": -0.52}, "principal_values_in_HSE06_MHz": [3.6, 2.71, 1.54]}], "agreement_between_methods": {"about": "Each is against HSE06. The overlap is 1 − Σ|s − s′|/Σ(|s| + |s′|) over all atoms, and is 1 where their spins are the same. The counts and the mean are over the shells above that have a principal value of 5 MHz or more in HSE06, and the mean is of the changes' sizes, in the principal value whose axis lies nearest to that of HSE06's largest. DD-PBE0 has nearly HSE06's share of exact exchange in this host, so their agreement is little test.", "DD-PBE0": {"overlap_of_the_atoms'_spins": 1.0, "shells_with_the_same_sign_of_a": "6 of 6", "same_strongest_shell": true, "mean_change_in_the_largest_principal_value_percent": 0}, "r²SCAN": {"overlap_of_the_atoms'_spins": 0.98, "shells_with_the_same_sign_of_a": "6 of 6", "same_strongest_shell": true, "mean_change_in_the_largest_principal_value_percent": 8}, "PBEsol": {"overlap_of_the_atoms'_spins": 0.94, "shells_with_the_same_sign_of_a": "6 of 6", "same_strongest_shell": true, "mean_change_in_the_largest_principal_value_percent": 23}}, "host_crystal": {"space_group": "P6_3/m", "primitive_cell_Å": ["0.0000 0.0000 -2.9061", "3.8027 -6.5865 0.0000", "-7.6055 0.0000 0.0000"], "supercell_matrix": [[0, 2, 1], [0, 1, -1], [-4, -1, 0]], "nearest_image_Å": 13.2}, "run_times": ["a rough start in PBEsol or PBEsol+U, an HSE06 relaxation, and the couplings in HSE06 and then in the three other methods, in VASP (168 atoms): 5,332 s on 16 vCPUs (AMD EPYC).", "a rough start in PBEsol or PBEsol+U and an HSE06 relaxation of the other state, in VASP (168 atoms): 4,156 s on 16 vCPUs (AMD EPYC)."]}